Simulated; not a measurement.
{"property": "hyperfine couplings of a paramagnetic defect, as ESR and ENDOR would see them", "host": "wurtzite AlN", "formula": "AlN", "defect": "Hf on a site of Al next to a vacancy of N", "symbol": "Hf_Al–v_N", "charge": 1, "spin_S": "1/2", "method": "Every coupling is calculated by DFT, and not measured, in the plane-wave PAW program VASP 6.6.1 (a patched build), with the tensors as in Szász, Hornos, Marsman and Gali (Phys. Rev. B 88, 075202). Each is under its method's name: the screened hybrid HSE06; DD-PBE0, an unscreened hybrid with a share of 1/ε∞ = 0.236 of exact exchange (with ε∞ from r²SCAN in our DFT code); the meta-GGA r²SCAN; or the GGA PBEsol. With less exact exchange a trapped carrier tends to spread further. The cell has 160 sites, on r²SCAN's lattice from our DFT code, with the Γ point alone, a cutoff of 400 eV and the PAW files Al_GW, Hf_sv and N. The starting structure and the spin came from an earlier search over sites, shapes and spins, in r²SCAN and HSE06 in our DFT code. HSE06 relaxed it at that spin, aiming at forces under 0.05 eV/Å. Each method was then made self-consistent at that one structure and spin, from HSE06's orbitals. To show the one k-point's error, which is probably smaller in the hybrids, PBEsol was also run on a 2×2×2 Monkhorst–Pack mesh. The contact term includes VASP's perturbative term for the core's polarisation at N, which VASP finds with a GGA's potential in every method. It leaves out the frozen core's polarisation at Al and Hf. No quadrupole coupling is given for Hf, as the field gradient there depends too much on the PAW file or on spin–orbit coupling. The calculation is scalar-relativistic, with no spin–orbit coupling, and so has no g shift and no orbital term. It has no vibrations either. Nuclear spins, moments and abundances are from EasySpin's table, after Stone (IAEA INDC(NDS)-0658 and 0650).", "lab_check": "Couplings of a host's own d metal, or of a guest like it, with spin in its d shell are hardly checked, and may be as poor as those of other transition metals. For transition-metal guests' own nuclei, the method missed its check against 28 measured couplings: HSE06's median error in a coupling's size was 39%, with 8 within 30%. DD-PBE0's was 39%, r²SCAN's 51% and PBEsol's 48%. Even the 16 d³ and d⁵ ions of V to Fe, which have little orbital moment, were all too small in size in HSE06, by 30 to 57%. The 5 d⁷ and d⁸ ions of Co, Ni and Cu, whose orbital term is left out, were all too large, by 15 to 216%. For nuclei other than transition-metal guests' own, the method passed its check against 73 measured couplings of 45 centres: HSE06's median error in a coupling's size was 7%, with 65 within 30%. DD-PBE0's was 7%, r²SCAN's 10% and PBEsol's 19%. HSE06's median error in 16 measured quadrupole couplings' sizes was 8%, and 58 of 71 centres had the point group of their source's model. Signs weren't checked, and many of the measured values were read from abstracts or from others' tables. Another 8 measured centres have no finished calculation.", "known_error": "In tests in HSE06 on a few centres, the largest coupling of the atom with the most spin changed by up to 7% in a cell twice as large (5 centres, in SiC, AlN, Si₃N₄ and HfO₂), by up to 3% with a higher cutoff and finer grids (9 centres), and by under 1% when relaxed further (10). In the first two of those tests, weaker couplings changed by up to 11% and 6%. All of those were at the Γ point. For five more centres in smaller cells of InGaZnO₄, In₂O₃ and ZnO, three of them at a mean-value point, the higher cutoff and finer grids changed none by over 4%. In narrower gaps the spin reaches further, and the errors are larger: for Se⁺ in Si, in PBEsol, 512 sites on a mesh changed the nearest Si's coupling by about 20%, and a weaker one by over a factor of two. Each PAW file was tested on a few small radicals or free ions, against all-electron X2C in PySCF in the same functional, with the coupling's operator by our own code. Each isotope below has VASP's error in a for the worst test with s-like spin, and for the worst with pure p or d spin, whose a comes from polarisation alone, where there was such a test. Those errors are percentages of the all-electron HSE06 value, and a positive one lies on the side away from zero. With p or d spin, much of r²SCAN's and PBEsol's difference from HSE06 in a is this error in the core's treatment, so b and the atoms' spins compare the functionals more fairly. The field gradients weren't tested in that way. Quadrupole couplings of B, Zn, Ga, Ge and In may be somewhat off. Searching 61 defects again, with three times the random moves, found a lower state at 7 of their 183 stable charges (4%).", "definitions": "Couplings are for H = S·A·I, with the state's whole spin S, and include the sign of the isotope's magnetic moment. The isotropic part a is the contact term. The axial part b is half of the dipolar principal value of largest size, so an axial tensor has a + 2b along its axis and a − b across it. At g = 2, 28.0 MHz splits a line by 1 mT. Vzz is the electric field gradient's principal value of largest size, and η is |Vxx − Vyy|/|Vzz|. In the methods other than HSE06, b and Vzz are from the principal values whose axes lie nearest to HSE06's. An atom's spin is the net spin, in electrons, of all the space that is nearer to it than to any other atom, so a vacancy's is shared among its neighbours. The parts by angular momentum are those within its PAW sphere, which misses much of a diffuse orbital and can take in some of a neighbour's. Places are in Å from the defect's middle. They and the axes are in the Cartesian frame of the primitive cell below. A small v is a vacancy.", "notes": ["Spin lies in the d shell of Hf. Except in high-spin d⁵ and octahedral d³, the missing orbital term can change its couplings by up to a factor of three, or even their sign.", "The quadrupole coupling of Al may be somewhat too small, through its PAW file."], "structure_in_HSE06": {"in_words": "One Hf lies on a 4-fold site of Al, with 4 N at 2.04 to 2.88 Å. A 4-fold site of N is empty, 1.72 Å from the Hf.", "atoms_as_element_x_y_z_spin": ["Hf 0.00 -0.82 0.25 0.36", "Al -1.62 1.71 0.31 0.15", "Al 1.62 1.72 0.31 0.15", "Al 0.00 0.89 -2.19 0.03", "N 0.00 -0.96 2.28 0.00", "N -1.65 -1.92 -0.28 0.03", "N 1.65 -1.92 -0.28 0.03"]}, "spin_on_all_atoms_by_element": {"HSE06": {"Al": 0.39, "Hf": 0.36, "N": 0.25}, "DD-PBE0": {"Al": 0.39, "Hf": 0.35, "N": 0.25}, "r²SCAN": {"Al": 0.39, "Hf": 0.35, "N": 0.26}, "PBEsol": {"Al": 0.4, "Hf": 0.33, "N": 0.27}, "PBEsol on the mesh": {"Al": 0.41, "Hf": 0.33, "N": 0.26}}, "isotopes": {"¹⁷⁷Hf": {"I": "7/2", "γ/2π_MHz/T": 1.728, "Q_barn": 3.37, "natural_abundance_percent": 18.6, "tests_on_radicals": {"with pure d spin": "none", "with s-like spin": {"all_electron_a_in_HSE06_MHz": 511, "VASP's_error_percent": {"HSE06": 10, "r²SCAN": 10, "PBEsol": 12}}, "VASP's_error_in_b_in_HSE06_percent": -7}}, "²⁷Al": {"I": "5/2", "γ/2π_MHz/T": 11.103, "Q_barn": 0.1466, "natural_abundance_percent": 100.0, "tests_on_radicals": {"with s-like spin": {"all_electron_a_in_HSE06_MHz": 640, "VASP's_error_percent": {"HSE06": -1, "r²SCAN": -5, "PBEsol": 0}}, "with pure p spin": {"all_electron_a_in_HSE06_MHz": -118, "VASP's_error_percent": {"HSE06": 4, "r²SCAN": 11, "PBEsol": -4}}, "VASP's_error_in_b_in_HSE06_percent": 0}}, "¹⁴N": {"I": "1", "γ/2π_MHz/T": 3.078, "Q_barn": 0.02044, "natural_abundance_percent": 99.632, "tests_on_radicals": {"with s-like spin": {"all_electron_a_in_HSE06_MHz": 127, "VASP's_error_percent": {"HSE06": 2, "r²SCAN": 13, "PBEsol": 5}}, "with pure p spin": {"all_electron_a_in_HSE06_MHz": 26.2, "VASP's_error_percent": {"HSE06": 6, "r²SCAN": 67, "PBEsol": 22}}, "VASP's_error_in_b_in_HSE06_percent": 3}}}, "about_the_shells": "No symmetry was imposed on the runs. The approximate point group has those of the crystal's operations that keep the nearby atoms within 0.07 Å (0.2 Å in a flexible network, if its bonds match), and the main spins and their couplings within 15%, in HSE06 or on a mesh if one was run. Spins and tensors are averaged over it, since the supercell and its k-point often have less symmetry than the defect. Where they split like nuclei by more than that, the group found is too low. A shell is the nuclei of one element that lie about as far from the defect's middle and whose principal values match within about 5% of the largest, by symmetry or by chance. Its values are their mean, and its place, neighbours and axis are those of one of them. Only the defect's own atoms, those with the most spin and the most strongly coupled are given, and none that lies nearly as close to the defect's image in the next cell. The values are for one frozen structure, whose spin can be gathered on fewer atoms than ESR finds. A real centre that hops or tunnels between like distortions shows their average, and one on another of the host's sites may differ.", "approximate_point_group": "Cs", "shells": [{"nucleus": "¹⁷⁷Hf", "count": 1, "role": "the defect's own and the one with the most spin in HSE06", "place_Å": "0.00 -0.82 0.25", "neighbours": "4 N at 2.04 to 2.88 Å", "spin_on_each_atom": {"HSE06": 0.357, "DD-PBE0": 0.354, "r²SCAN": 0.351, "PBEsol": 0.33, "PBEsol on the mesh": 0.325}, "spin_in_its_sphere_in_HSE06": {"s": 0.002, "p": 0.017, "d": 0.196}, "isotropic_a_MHz": {"HSE06": 29.4, "DD-PBE0": 27.5, "r²SCAN": 47.2}, "axial_b_MHz": {"HSE06": 27.4, "DD-PBE0": 27.5, "r²SCAN": 26.2, "PBEsol": 26.4, "PBEsol on the mesh": 26.1}, "principal_values_in_HSE06_MHz": [84.2, 12.2, -8.16], "axis_of_b_in_HSE06": "1.00 0.00 0.00"}, {"nucleus": "²⁷Al", "count": 2, "place_Å": "1.62 1.72 0.31", "from_the_nearest_atom_with_the_most_spin_Å": 3.01, "neighbours": "3 N at 1.88 to 1.91 Å", "spin_on_each_atom": {"HSE06": 0.151, "DD-PBE0": 0.151, "r²SCAN": 0.154, "PBEsol": 0.143, "PBEsol on the mesh": 0.145}, "spin_in_its_sphere_in_HSE06": {"s": 0.016, "p": 0.031, "d": 0.006}, "isotropic_a_MHz": {"HSE06": 143, "DD-PBE0": 143, "r²SCAN": 156, "PBEsol": 142, "PBEsol on the mesh": 149}, "axial_b_MHz": {"HSE06": 13.6, "DD-PBE0": 13.6, "r²SCAN": 14.0, "PBEsol": 12.5, "PBEsol on the mesh": 12.6}, "principal_values_in_HSE06_MHz": [170, 130, 129], "axis_of_b_in_HSE06": "0.65 0.71 0.28", "quadrupole_coupling_eQVzz/h_MHz": {"HSE06": 7.62, "DD-PBE0": 7.63, "r²SCAN": 7.08, "PBEsol": 7.38, "PBEsol on the mesh": 7.39}, "η_in_HSE06": 0.71}, {"nucleus": "²⁷Al", "count": 1, "place_Å": "0.00 0.89 -2.19", "from_the_nearest_atom_with_the_most_spin_Å": 2.98, "neighbours": "3 N at 1.86 to 1.89 Å", "spin_on_each_atom": {"HSE06": 0.035, "DD-PBE0": 0.036, "r²SCAN": 0.031, "PBEsol": 0.046, "PBEsol on the mesh": 0.045}, "spin_in_its_sphere_in_HSE06": {"s": -0.003, "p": -0.004, "d": 0.005}, "isotropic_a_MHz": {"HSE06": -29.4, "DD-PBE0": -28.7, "r²SCAN": -35.1, "PBEsol": -16.6, "PBEsol on the mesh": -16.6}, "axial_b_MHz": {"HSE06": -2.19, "DD-PBE0": -2.14, "r²SCAN": -2.33, "PBEsol": -1.46, "PBEsol on the mesh": -1.47}, "principal_values_in_HSE06_MHz": [-33.8, -28.2, -26.2], "axis_of_b_in_HSE06": "0.00 0.32 0.95", "quadrupole_coupling_eQVzz/h_MHz": {"HSE06": 14.4, "DD-PBE0": 14.4, "r²SCAN": 13.4, "PBEsol": 13.6, "PBEsol on the mesh": 13.4}, "η_in_HSE06": 0.31}, {"nucleus": "¹⁴N", "count": 2, "place_Å": "3.17 0.82 -0.26", "from_the_nearest_atom_with_the_most_spin_Å": 3.61, "neighbours": "4 Al at 1.87 to 1.90 Å", "spin_on_each_atom": {"HSE06": 0.06, "DD-PBE0": 0.06, "r²SCAN": 0.062, "PBEsol": 0.061, "PBEsol on the mesh": 0.057}, "spin_in_its_sphere_in_HSE06": {"s": 0.006, "p": 0.036}, "isotropic_a_MHz": {"HSE06": 17.1, "DD-PBE0": 17.0, "r²SCAN": 19.5, "PBEsol": 15.5, "PBEsol on the mesh": 17.7}, "core's_part_of_a_in_HSE06_MHz": -2.55, "axial_b_MHz": {"HSE06": 2.86, "DD-PBE0": 2.87, "r²SCAN": 3.02, "PBEsol": 2.84, "PBEsol on the mesh": 2.46}, "principal_values_in_HSE06_MHz": [22.8, 14.3, 14.1], "axis_of_b_in_HSE06": "0.98 0.18 -0.06", "quadrupole_coupling_eQVzz/h_MHz": {"HSE06": -0.14, "DD-PBE0": -0.14, "r²SCAN": -0.13, "PBEsol": -0.14, "PBEsol on the mesh": -0.12}, "η_in_HSE06": 0.86}, {"nucleus": "²⁷Al", "count": 2, "caution": "Some of these results are doubtful; see the notes after them.", "place_Å": "4.69 1.73 0.35", "from_the_nearest_atom_with_the_most_spin_Å": 5.34, "neighbours": "4 N at 1.87 to 1.90 Å", "spin_on_each_atom": {"HSE06": 0.006, "DD-PBE0": 0.006, "r²SCAN": 0.007, "PBEsol": 0.007, "PBEsol on the mesh": 0.009}, "spin_in_its_sphere_in_HSE06": {"s": 0.001, "p": 0.003, "d": 0.002}, "isotropic_a_MHz": {"HSE06": 10.7, "DD-PBE0": 10.9, "r²SCAN": 13.4, "PBEsol": 11.8, "PBEsol on the mesh": 24.1}, "axial_b_MHz": {"HSE06": 1.58, "DD-PBE0": 1.59, "r²SCAN": 1.67, "PBEsol": 1.65, "PBEsol on the mesh": 1.6}, "principal_values_in_HSE06_MHz": [13.9, 9.2, 9.14], "axis_of_b_in_HSE06": "0.81 0.45 0.38", "quadrupole_coupling_eQVzz/h_MHz": {"HSE06": 1.83, "DD-PBE0": 1.83, "r²SCAN": 1.81, "PBEsol": 1.77, "PBEsol on the mesh": 1.79}, "η_in_HSE06": 0.59, "notes_on_the_results": {"caution": ["Between the one k-point and the mesh, PBEsol differs by over a third in this shell's largest hyperfine coupling, so every method is rough there."]}}, {"nucleus": "²⁷Al", "count": 2, "place_Å": "-1.57 -3.70 0.35", "from_the_nearest_atom_with_the_most_spin_Å": 3.28, "neighbours": "4 N at 1.87 to 1.90 Å", "spin_on_each_atom": {"HSE06": 0.003, "DD-PBE0": 0.003, "r²SCAN": 0.003, "PBEsol": 0.003, "PBEsol on the mesh": 0.003}, "spin_in_its_sphere_in_HSE06": {"s": 0.001, "p": 0.002}, "isotropic_a_MHz": {"HSE06": 10.5, "DD-PBE0": 10.6, "r²SCAN": 10.3, "PBEsol": 11.7, "PBEsol on the mesh": 11.8}, "axial_b_MHz": {"HSE06": 0.9, "DD-PBE0": 0.9, "r²SCAN": 0.89, "PBEsol": 0.92, "PBEsol on the mesh": 0.91}, "principal_values_in_HSE06_MHz": [12.3, 9.62, 9.56], "axis_of_b_in_HSE06": "0.23 0.95 -0.18", "quadrupole_coupling_eQVzz/h_MHz": {"HSE06": -2.73, "DD-PBE0": -2.73, "r²SCAN": -2.66, "PBEsol": -2.69, "PBEsol on the mesh": -2.56}, "η_in_HSE06": 0.57}, {"nucleus": "¹⁴N", "count": 2, "place_Å": "1.55 1.71 2.22", "from_the_nearest_atom_with_the_most_spin_Å": 3.57, "neighbours": "4 Al at 1.88 to 1.91 Å", "spin_on_each_atom": {"HSE06": 0.015, "DD-PBE0": 0.015, "r²SCAN": 0.015, "PBEsol": 0.015, "PBEsol on the mesh": 0.015}, "spin_in_its_sphere_in_HSE06": {"s": 0.002, "p": 0.008}, "isotropic_a_MHz": {"HSE06": 5.72, "DD-PBE0": 5.72, "r²SCAN": 6.05, "PBEsol": 5.42, "PBEsol on the mesh": 5.5}, "core's_part_of_a_in_HSE06_MHz": -0.54, "axial_b_MHz": {"HSE06": 0.76, "DD-PBE0": 0.76, "r²SCAN": 0.78, "PBEsol": 0.67, "PBEsol on the mesh": 0.69}, "principal_values_in_HSE06_MHz": [7.23, 5.0, 4.93], "axis_of_b_in_HSE06": "0.36 0.57 0.74", "quadrupole_coupling_eQVzz/h_MHz": {"HSE06": 0.46, "DD-PBE0": 0.46, "r²SCAN": 0.48, "PBEsol": 0.46, "PBEsol on the mesh": 0.44}, "η_in_HSE06": 0.18}, {"nucleus": "¹⁴N", "count": 2, "place_Å": "1.57 1.74 -2.73", "from_the_nearest_atom_with_the_most_spin_Å": 4.23, "neighbours": "4 Al at 1.86 to 1.91 Å", "spin_on_each_atom": {"HSE06": 0.008, "DD-PBE0": 0.008, "r²SCAN": 0.008, "PBEsol": 0.01, "PBEsol on the mesh": 0.01}, "spin_in_its_sphere_in_HSE06": {"s": 0.001, "p": 0.004}, "isotropic_a_MHz": {"HSE06": 2.15, "DD-PBE0": 2.18, "r²SCAN": 2.4, "PBEsol": 2.48, "PBEsol on the mesh": 2.84}, "core's_part_of_a_in_HSE06_MHz": -0.3, "axial_b_MHz": {"HSE06": 0.46, "DD-PBE0": 0.47, "r²SCAN": 0.5, "PBEsol": 0.5, "PBEsol on the mesh": 0.48}, "principal_values_in_HSE06_MHz": [3.07, 1.73, 1.65], "axis_of_b_in_HSE06": "-0.26 -0.52 0.81", "quadrupole_coupling_eQVzz/h_MHz": {"HSE06": 0.28, "DD-PBE0": 0.28, "r²SCAN": 0.29, "PBEsol": 0.27, "PBEsol on the mesh": 0.25}, "η_in_HSE06": 0.38}], "agreement_between_methods": {"about": "Each is against HSE06. The overlap is 1 − Σ|s − s′|/Σ(|s| + |s′|) over all atoms, and is 1 where their spins are the same. The counts and the mean are over the shells above that have a principal value of 5 MHz or more in HSE06, and the mean is of the changes' sizes, in the principal value whose axis lies nearest to that of HSE06's largest. DD-PBE0 has nearly HSE06's share of exact exchange in this host, so their agreement is little test.", "DD-PBE0": {"overlap_of_the_atoms'_spins": 1.0, "shells_with_the_same_sign_of_a": "7 of 7", "same_strongest_shell": true, "mean_change_in_the_largest_principal_value_percent": 1}, "r²SCAN": {"overlap_of_the_atoms'_spins": 0.98, "shells_with_the_same_sign_of_a": "7 of 7", "same_strongest_shell": true, "mean_change_in_the_largest_principal_value_percent": 12}, "PBEsol": {"overlap_of_the_atoms'_spins": 0.96, "shells_with_the_same_sign_of_a": "7 of 7", "same_strongest_shell": true, "mean_change_in_the_largest_principal_value_percent": 13}}, "host_crystal": {"space_group": "P6_3mc", "primitive_cell_Å": ["3.1071 0.0000 0.0000", "-1.5536 2.6908 0.0000", "0.0000 0.0000 4.9789"], "supercell_matrix": [[-4, 0, 0], [1, -2, 2], [2, 5, 0]], "nearest_image_Å": 12.4}, "run_times": ["a rough start in PBEsol or PBEsol+U, an HSE06 relaxation, and the couplings in HSE06 and then in the three other methods, and in PBEsol on a mesh, in VASP (159 atoms): 3,406 s on 16 vCPUs (AMD EPYC)."]}